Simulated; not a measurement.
{"formula": "Sr3SbAs", "space_group": "Pmmn", "property": "electronic permittivity and Born charges", "method": {"name": "HSE06 perturbation theory, with the ions held, on the structure from r²SCAN+rVV10", "program": "dft", "known_error": "In our tests of HSE06 on 19 crystals without moments, the electronic permittivity was typically 2% from the measured one, and at worst 35% too low."}, "notes": ["The indices and the reflectance, at normal incidence, hold well below the gap and above the vibrations, and the polarisability is by Clausius and Mossotti's relation. A single permittivity is a mean over directions, and the single index and the reflectance follow from the mean electronic permittivity. The principal indices are listed lowest first, and the birefringence is their spread.", "Tensors have x along a and y in the plane of a and b, and a Born tensor is that of the atom at its site's listed position, with a row for each direction of the field. An element's sites are numbered in the structure's order.", "The values leave out spin–orbit coupling.", "The remaining notes are on the crystal's structure and ground state.", "Without spin–orbit coupling, a narrow gap in r²SCAN+rVV10 of a compound of Sb, Te, Hg or Tl can be too wide as well as too narrow."], "caution": "Some of these results are doubtful; see the notes after them.", "structure": {"origin_choice": 2, "cell": {"a": 4.754, "b": 7.61, "c": 9.713}, "sites": [["Sr", "2a", 0.25, 0.25, 0.0696], ["Sr", "4e", 0.25, 0.0146, 0.6615], ["Sb", "2b", 0.25, 0.75, 0.1514], ["As", "2a", 0.25, 0.25, 0.393]], "relaxed_in": "r²SCAN+rVV10", "starting_structure": "a guess, made by putting other elements into another crystal's structure, and relaxing or resizing it with learned potentials"}, "values": {"electronic_permittivity": 7.69, "refractive_index": 2.77, "principal_refractive_indices": [2.745, 2.771, 2.803], "birefringence": 0.058, "reflectance_below_the_gap": 0.221, "electronic_polarisability_Å3_per_formula_unit": 29.0, "electronic_permittivity_tensor": [[7.53, 0, 0], [0, 7.68, 0], [0, 0, 7.86]], "born_charges_e": [{"site": "Sr1", "mean": 1.87, "tensor": [[1.44, 0, 0], [0, 2.28, 0], [0, 0, 1.9]]}, {"site": "Sr2", "mean": 2.25, "tensor": [[2.49, 0, 0], [0, 2.03, 0.27], [0, 0.18, 2.24]]}, {"site": "Sb", "mean": -3.09, "tensor": [[-3.36, 0, 0], [0, -3.03, 0], [0, 0, -2.89]]}, {"site": "As", "mean": -3.28, "tensor": [[-3.05, 0, 0], [0, -3.3, 0], [0, 0, -3.5]]}]}, "ground_state": {"method": "r²SCAN+rVV10", "program": "dft", "energy_above_hull_meV_per_atom": 6, "magnetic_order": "none"}, "notes_on_the_results": {"notes": ["Where the gap without exact exchange is narrow or closed, as it is here, HSE06's electronic permittivity can be far off.", "The structure's stability wasn't tested in HSE06. In r²SCAN+rVV10 a vibration at Γ is imaginary, at 21i cm⁻¹.", "The remaining notes are on the crystal's structure and ground state.", "Only estimates put some other structures of this formula higher, so one may still be lower. They rest partly on a stored DFT result in the DFT code's r²SCAN, shifted by a fit to the scale of the DFT code's r²SCAN+rVV10, and partly on a structure that a learned potential relaxed, and DFT didn't."]}, "run_times": {"this_property": ["HSE06 single point (10 atoms, 45 k-points): 43 s on 16 vCPUs (Intel Xeon).", "HSE06 DFPT permittivity and Born charges with their ground state (10 atoms, 45 k-points, further k-points of its own for the field's response): 7.0 min on 32 vCPUs (Intel Xeon).", "Together these used 4.0 vCPU-hours."]}}